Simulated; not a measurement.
{"formula": "TlPuSn2Cl8", "space_group": "P-1", "property": "relaxed structure and formation energy", "method": {"name": "r²SCAN+rVV10", "program": "dft", "known_error": "On compounds of Pa to Cm in our tests, with or without rVV10, it missed over 50 measured formation enthalpies by 0.07 to 0.08 eV per atom and 147 volumes by 2.2% on average."}, "notes": ["A learned potential took the relaxation's first steps, and DFT finished it. No distortion of lower symmetry was looked for, except any that an order of spins or orbitals brings, so the crystal may be unstable against one.", "The values with spin–orbit coupling rest on a further run, with no atom moved and the spins started along c. All the others leave it out. With Pa to Cm we haven't tested the coupling's effect on the formation energy against measurement, and it can differ much between functionals and between programs.", "The hull is built from a list of measured and predicted phases of these elements, in the same method. Most of those were relaxed by a learned potential and then loosely by DFT, which in a few left the potential's cell as it was.", "In our tests the cohesive energies of Th to Cm missed by up to 1 eV per atom.", "Without spin–orbit coupling, which lowers free atoms of Tl, Pb, Bi and Po, the cohesive energy is too high.", "The density takes Pu's mass number as 244.", "A label such as Cl1 counts that element's sites, in the structure's order.", "Our list of phases has no other structure of this formula, so none was compared.", "A partly filled 5f shell has several states in r²SCAN, and a calculation can end in one that is up to 0.1 eV per atom above the lowest, with another gap and another ranking of the magnetic orders.", "The moments on plutonium are the spins alone, without the orbital moment, which opposes the spin and is usually as large or larger. The real moments on plutonium, and their order, may be quite different, or they may vanish. With five 5f electrons plutonium's real moment is about 1 μB at most, and with six it is zero, so a larger spin here doesn't mean a larger real moment.", "Plutonium has no stable isotope, so this crystal is radioactive.", "With spin–orbit coupling a gap in r²SCAN+rVV10 is usually too narrow, so it needn't be nearer the real one than the gap without.", "r²SCAN+rVV10 can choose the wrong magnetic order, or give one to a crystal that really has none."], "caution": "Some of these results are doubtful; see the notes after them.", "values": {"formation_energy_eV_per_atom": -1.593, "energy_above_hull_meV_per_atom": 71, "cohesive_energy_eV_per_atom": 3.55, "band_gap_eV": 1.07, "gap_is_direct": true, "least_direct_gap_eV": 1.07, "density_g_per_cm3": 4.41, "volume_Å3_per_atom": 30.42, "magnetic_order": "ferromagnetic", "kind_of_order_is_decided_in_this_method": false, "net_moment_μB_per_formula_unit": 5.0, "formation_energy_with_spin_orbit_eV_per_atom": -1.563, "band_gap_with_spin_orbit_eV": 0.89, "dimensions_of_bonding": 3, "is_polar": false, "nearest_neighbours_Å": {"Sn–Cl": 2.52, "Pu–Cl": 2.72, "Tl–Cl": 3.12}, "neighbours": {"Tl": "6 Cl (2 at 3.12, 2 at 3.14 and 2 at 3.18 Å)", "Pu": "6 Cl (2 at 2.72, 2 at 2.73 and 2 at 2.74 Å) [PuCl₆ octahedron, angles 82 to 98°]", "Sn": "6 Cl at 2.52 to 3.29 Å", "Cl1 and Cl3": "1 Pu at 2.72 to 2.73 Å, 1 Sn at 2.80 to 2.85 Å and 1 Tl at 3.12 to 3.18 Å", "Cl2": "2 Sn at 2.68 and 3.29 Å and 1 Pu at 2.74 Å", "Cl4": "2 Sn at 2.52 and 3.15 Å and 1 Tl at 3.14 Å"}, "lowest_mixture_of_other_formulas": [{"formula": "TlSn2Cl5", "space_group": "I4/mcm", "share_of_atoms": 0.667, "formation_energy_eV_per_atom": -1.239, "structure_is_by_analogy": true}, {"formula": "PuCl3", "space_group": "P6_3/m", "share_of_atoms": 0.333, "formation_energy_eV_per_atom": -2.514, "structure_is_from": "the Materials Project"}], "energy_above_that_mixture_meV_per_atom": 71}, "structure": {"cell": {"a": 5.967, "b": 6.646, "c": 9.27, "alpha": 84.18, "beta": 86.71, "gamma": 90.38}, "sites": [["Tl", "1a", 0, 0, 0], ["Pu", "1b", 0, 0, 0.5], ["Sn", "2i", 0.5337, 0.5111, 0.2415], ["Cl", "2i", 0.2274, 0.8308, 0.2812], ["Cl", "2i", 0.2611, 0.3443, 0.4626], ["Cl", "2i", 0.2688, 0.8698, 0.7188], ["Cl", "2i", 0.2516, 0.3887, 0.0763]], "relaxed_in": "r²SCAN+rVV10", "before_relaxation": {"source": "a calculated one from the Alexandria database", "space_group": "P-1", "cell": {"a": 6.586, "b": 6.882, "c": 9.042, "alpha": 87.08, "beta": 88.42, "gamma": 88.31}, "sites": [["Tl", "1a", 0, 0, 0], ["Pu", "1b", 0, 0, 0.5], ["Sn", "2i", 0.4946, 0.4874, 0.2486], ["Cl", "2i", 0.2209, 0.8195, 0.2864], ["Cl", "2i", 0.2493, 0.3158, 0.4633], ["Cl", "2i", 0.2551, 0.8604, 0.716], ["Cl", "2i", 0.2811, 0.3637, 0.041]]}}, "notes_on_the_results": {"notes": ["The lowest orders that were compared lie within 1 meV per magnetic atom of each other, so in this method the crystal would order only below about 10 K, if at all, unless other pairs of spins couple more strongly.", "The crystal's relaxation moved far from the starting structure.", "Through its 6 Cl, Tl shares edges with 2 Pu, and corners with 8 Sn. Through its 6 Cl, Pu shares edges with 2 Tl, and corners with 8 Sn. Through its 6 Cl, Sn shares edges with 2 Sn, and corners with 4 Tl and 4 Pu.", "The formation energy is relative to hcp Tl, distorted δ-Pu (not its usual form, antiferromagnetic in r²SCAN+rVV10, unlike the real metal), grey Sn and Cl₂ molecules.", "The magnetic order is undecided, since the lowest states are too close to rank with confidence.", "The gap depends on the order: in r²SCAN+rVV10 and on the same k-points, another state, with opposed spins and no net moment, has a gap that is 0.06 eV wider.", "The band gap is direct, at the zone-boundary point k = (0.5, 0.5, 0.5). Both edges of the gap belong to the majority spin. The valence bands are as high at Γ, to within 0.01 eV. r²SCAN puts the filled 5f levels of plutonium too high and the empty ones too low, so the real gap may be much wider than r²SCAN's, as it was by 1.5 to 2 eV in our tests of three dioxides. Here k is in the reciprocal axes of the conventional cell.", "Spin–orbit coupling changes the gap by at most a third, and on average narrows the direct gaps by under a third of the least one, so the bands are taken not to be inverted by it."]}, "run_times": {"relaxation_and_ground_state": ["The learned potential PET-OMat, first guess at the structure, which DFT may not use (12 atoms): 8 s on 4 vCPUs (Intel Xeon).", "r²SCAN+rVV10 single point, 19 runs (spin-polarised): from 13 s (12 atoms, 24 k-points, light settings) to 83 s (24 atoms, 3×3×3 k-mesh, light settings) on 16 vCPUs, summing to 14 min.", "r²SCAN+rVV10 single point (12 atoms, 18 k-points, spin-polarised, light settings): 80 s on 4 vCPUs (Intel Xeon).", "r²SCAN+rVV10 relaxation, 4 runs (spin-polarised): from 3.3 min (12 atoms, 24 k-points, 2 steps) to 14 min (12 atoms, 24 k-points, 21 steps) on 16 vCPUs (Intel Xeon), summing to 28 min.", "r²SCAN+rVV10 single point with band energies, 4 runs (12 atoms, spin-polarised): from 38 s (18 k-points, bands at 17 k-points) to 4.0 min (112 k-points, bands at 114 k-points) on 16 vCPUs, summing to 8.4 min.", "r²SCAN+rVV10+SOC single point with band energies, 2 runs (12 atoms, 18 k-points): 4.1 min (bands at 17 k-points) and 25 min (with a search for the band edges over many further k-points) on 16 vCPUs.", "Together these used 21 vCPU-hours."]}}